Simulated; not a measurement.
{"material": "amorphous SiO₂/largely crystalline HfO₂ with an oxide layer of 75% Ca and 25% W", "family": "dipole layers between amorphous silica and largely crystalline hafnia", "design": {"dopant": "W", "codopant": "Ca", "share": 75}, "added_cations_1e14_per_cm2": {"Ca": 5.44, "W": 1.81}, "method": "Learned potentials made this structure. NEP89 quenched the two films, and PET-MAD relaxed them, and then, with every mass set to 25 u, melted the middle of the stack at 5000 K, held it at 3200 K for 4.5 ps, cooled it to 1400 K in 9 ps and then to 100 K, and relaxed it. r²SCAN at 500 eV (PAW, Γ point, dipole correction) then relaxed it for up to 12 steps, towards 0.12 eV/Å. Atoms tagged 0 stayed where the potentials put them, and those tagged 2 moved as one body. The undoped stacks' and crystalline oxides' values were calculated beforehand in the DFT code, with the same PAW files. A threshold shift is the vacuum step of a blank, which is the same stack with a layer of HfO₂, less this stack's.", "check_against_measurements": "This method missed its check: for six elements, differences between mean shifts were 0.32 V off, where 0.25 was allowed and predicting no change gives 0.44. That supports a large change's direction, and not its size. The other quantities are unchecked. No measured shift was compared for Ca. No measured shift was compared for W.", "limits": "There is no silicon channel, gate metal or fixed charge, and the layer was put at the interface by hand. The potentials have no explicit long-range electrostatics. PET-MAD's energies favour large dipoles more than r²SCAN's do, so it probably exaggerates differences between layers. The slab's free faces can set its gap. The melt's height is fixed by an assumed volume for each oxide, which the added thickness mostly repeats.", "note": "This is one small glass. Its step scatters from glass to glass by 0.6 to 1.2 V, depending on the layer, so only the mean of many is a prediction. A state's shares are as the DFT code divides it among the atoms, and another division would give other shares.", "zero_of_the_shifts": "The blank only adds HfO₂ to HfO₂, which should shift nothing, yet its vacuum step lies 0.26 ± 0.05 V from that of the stack with no layer, for an unknown cause. So the zero of these shifts is unsure by about that much, and those from the blank were mostly more negative than the measured ones.", "threshold_shift_of_all_cells_V": {"mean": -0.67, "standard_error": 0.084, "cells": 128, "mean_from_the_stack_with_no_layer": -0.406}, "r2SCAN": {"vacuum_step_hafnia_less_silica_eV": -2.549, "slab_gap_eV": 2.545, "highest_filled_state_shares": {"Si": 0.04, "O": 0.93, "Hf": 0.0, "Ca": 0.02, "W": 0.0}, "lowest_empty_state_shares": {"Si": 0.01, "O": 0.38, "Hf": 0.03, "Ca": 0.01, "W": 0.58}, "threshold_shift_V": 0.147, "largest_force_left_eV_per_angstrom": 0.079, "dopants": {"Ca": {"effective_coordination_number": 4.32, "oxygen_bond_angstrom": 2.331, "share_of_its_oxygens_on_Si": 0.5, "share_of_its_oxygens_on_Hf": 0.4}, "W": {"effective_coordination_number": 4.58, "oxygen_bond_angstrom": 1.841, "share_of_its_oxygens_on_Si": 0.3, "share_of_its_oxygens_on_Hf": 0.5}}, "Si_O_Si_bridges": 43, "oxygens_on_one_Si": 10, "O_O_bonds": 0}, "structure_from_the_learned_potentials": {"cell_angstrom": [10.5, 10.5, 29.0], "elements": "Si O O O O O Si Si Si O O Si O O O O Si O Si O O Si Si O O O Si O O Si O O Si Si O Si O Si O O Si Si Si O O O O O Si O O O O O O O O O Si O O O Si O Si O Si O O O Si O Hf Hf Hf O O O O O O O O O O O O Hf Hf Hf O O Hf Hf Hf O Hf Hf O Hf Hf O O O O O Hf O O O Hf Hf O Hf O O O Hf O Hf O O O O O O O O Hf O O O O O O Hf Hf Hf O Hf O O O O Ca Ca O O O Ca O Ca O W O Ca W O O O O O Ca O", "tags": "11100010111010010101100000010100011110001100100101010010101101101001010122221122211221111112112221212121112211112111221221111222221221212221112211111111111111111111", "positions_angstrom": [[9.84, 4.654, 11.106], [8.687, 3.772, 11.756], [3.869, 10.165, 9.346], [1.648, 9.165, 5.537], [3.771, 7.743, 5.16], [7.476, 1.032, 5.8], [8.957, 1.086, 13.472], [8.667, 5.42, 8.214], [7.288, 3.245, 12.362], [7.7, 1.625, 12.564], [6.062, 3.394, 11.26], [5.131, 8.196, 5.946], [10.189, 7.444, 14.004], [7.151, 5.95, 8.094], [3.136, 3.356, 7.103], [2.846, 7.385, 13.029], [9.757, 3.975, 6.191], [1.429, 8.273, 15.747], [4.71, 3.02, 7.075], [9.432, 2.06, 14.626], [2.066, 4.404, 9.185], [0.182, 9.459, 6.153], [2.316, 7.725, 5.856], [6.136, 0.165, 7.823], [9.752, 8.157, 5.816], [8.655, 4.036, 7.38], [6.038, 0.501, 6.263], [1.751, 9.566, 11.042], [9.465, 2.635, 5.386], [2.299, 3.99, 10.735], [4.958, 1.707, 6.137], [1.26, 6.576, 5.437], [10.224, 6.617, 6.001], [3.239, 9.176, 10.455], [10.308, 0.423, 12.702], [5.055, 2.558, 10.249], [9.811, 8.65, 11.614], [5.891, 5.716, 7.105], [1.317, 1.88, 8.404], [0.708, 3.971, 6.908], [5.559, 10.294, 9.306], [2.93, 5.77, 13.155], [0.189, 0.71, 8.563], [9.818, 6.382, 7.573], [1.514, 5.462, 13.969], [0.458, 9.828, 7.729], [9.933, 0.17, 5.438], [5.65, 1.062, 10.389], [9.016, 1.282, 6.154], [3.48, 2.832, 10.735], [6.062, 6.858, 5.931], [10.285, 0.379, 10.087], [9.345, 1.273, 7.775], [4.539, 5.926, 7.996], [3.391, 7.676, 9.807], [2.402, 7.455, 7.466], [9.249, 5.093, 9.671], [9.585, 5.311, 5.263], [0.201, 9.979, 11.366], [2.862, 5.167, 11.663], [4.741, 8.423, 7.517], [4.196, 9.234, 11.779], [9.396, 7.356, 12.556], [5.104, 2.772, 8.619], [3.729, 8.727, 13.264], [5.697, 9.625, 5.44], [1.774, 3.389, 7.973], [0.725, 3.749, 11.18], [5.662, 4.224, 6.505], [4.182, 5.259, 13.999], [3.788, 7.325, 8.273], [6.351, 9.118, 9.99], [4.39, 4.461, 23.401], [7.89, 9.713, 23.419], [6.14, 1.796, 22.304], [7.89, 0.681, 22.026], [2.687, 7.304, 20.135], [6.311, 0.312, 16.197], [6.141, 8.419, 23.788], [4.391, 3.208, 21.816], [7.893, 8.463, 21.833], [0.812, 7.383, 18.266], [0.959, 10.097, 18.178], [6.138, 5.608, 23.833], [6.136, 0.362, 23.84], [4.581, 2.132, 18.108], [6.194, 2.039, 20.126], [2.592, 6.312, 18.28], [4.409, 8.725, 19.715], [6.065, 6.049, 18.228], [6.087, 7.313, 20.154], [4.39, 0.68, 22.018], [9.719, 5.95, 18.54], [0.735, 3.29, 19.737], [4.389, 9.715, 23.416], [0.889, 0.682, 22.019], [0.89, 4.462, 23.406], [7.987, 3.364, 19.568], [4.392, 8.46, 21.832], [6.152, 0.72, 18.442], [7.888, 4.46, 23.404], [1.18, 4.894, 18.677], [2.64, 0.365, 23.837], [7.036, 4.001, 13.765], [10.104, 5.929, 16.322], [2.66, 2.375, 20.024], [2.641, 7.051, 22.313], [9.636, 3.169, 23.779], [9.597, 1.984, 20.128], [7.914, 1.866, 18.099], [4.57, 3.336, 19.681], [0.912, 8.754, 19.727], [9.643, 8.421, 23.789], [7.854, 8.517, 19.716], [4.0, 4.836, 18.458], [0.736, 2.061, 18.156], [7.89, 5.936, 22.021], [9.639, 1.799, 22.308], [4.444, 7.407, 18.068], [9.641, 7.052, 22.314], [2.642, 5.609, 23.834], [2.681, 9.877, 19.945], [9.542, 10.377, 16.362], [9.618, 7.286, 20.189], [2.712, 0.85, 16.385], [2.641, 3.169, 23.771], [0.885, 3.209, 21.822], [9.641, 0.364, 23.84], [2.64, 1.798, 22.302], [7.889, 3.209, 21.819], [6.186, 9.84, 19.934], [9.64, 5.609, 23.834], [0.891, 5.934, 22.02], [7.886, 7.023, 18.301], [0.89, 8.459, 21.832], [9.685, 0.647, 18.366], [0.89, 9.716, 23.415], [6.14, 7.051, 22.312], [6.138, 3.167, 23.773], [2.61, 0.845, 18.311], [6.04, 5.301, 16.413], [9.599, 4.557, 20.073], [4.391, 5.934, 22.015], [2.64, 8.421, 23.786], [6.638, 9.263, 12.109], [4.062, 4.294, 16.01], [4.408, 10.096, 18.135], [7.769, 9.781, 17.978], [10.064, 6.034, 11.904], [6.27, 6.304, 14.233], [7.473, 8.132, 15.76], [4.231, 9.708, 15.887], [8.169, 10.225, 14.114], [0.874, 6.671, 15.281], [6.282, 4.54, 19.579], [8.256, 3.709, 15.721], [7.83, 9.809, 15.936], [5.129, 8.419, 14.032], [8.449, 4.447, 17.885], [9.568, 9.785, 19.841], [2.396, 5.921, 16.307], [2.914, 9.848, 14.04], [1.086, 0.049, 15.104], [7.814, 7.358, 12.778]]}, "structure_after_r2SCAN": {"cell_angstrom": [10.5, 10.5, 29.0], "elements": "Si O O O O O Si Si Si O O Si O O O O Si O Si O O Si Si O O O Si O O Si O O Si Si O Si O Si O O Si Si Si O O O O O Si O O O O O O O O O Si O O O Si O Si O Si O O O Si O Hf Hf Hf O O O O O O O O O O O O Hf Hf Hf O O Hf Hf Hf O Hf Hf O Hf Hf O O O O O Hf O O O Hf Hf O Hf O O O Hf O Hf O O O O O O O O Hf O O O O O O Hf Hf Hf O Hf O O O O Ca Ca O O O Ca O Ca O W O Ca W O O O O O Ca O", "tags": "11100010111010010101100000010100011110001100100101010010101101101001010122221122211221111112112221212121112211112111221221111222221221212221112211111111111111111111", "positions_angstrom": [[9.894, 4.619, 11.079], [8.732, 3.809, 11.813], [3.89, 10.137, 9.338], [1.648, 9.165, 5.537], [3.771, 7.743, 5.16], [7.476, 1.032, 5.8], [9.028, 1.014, 13.432], [8.667, 5.42, 8.214], [7.342, 3.169, 12.331], [7.813, 1.559, 12.478], [6.12, 3.333, 11.231], [5.131, 8.196, 5.946], [10.303, 7.353, 13.978], [7.151, 5.95, 8.094], [3.136, 3.356, 7.103], [2.928, 7.324, 13.018], [9.757, 3.975, 6.191], [1.588, 8.156, 15.694], [4.71, 3.02, 7.075], [9.45, 1.953, 14.629], [2.084, 4.396, 9.184], [0.182, 9.459, 6.153], [2.316, 7.725, 5.856], [6.136, 0.165, 7.823], [9.752, 8.157, 5.816], [8.655, 4.036, 7.38], [6.038, 0.501, 6.263], [1.813, 9.547, 11.062], [9.465, 2.635, 5.386], [2.329, 3.941, 10.715], [4.958, 1.707, 6.137], [1.26, 6.576, 5.437], [10.224, 6.617, 6.001], [3.28, 9.145, 10.446], [10.409, 0.392, 12.693], [5.083, 2.517, 10.233], [9.872, 8.626, 11.623], [5.891, 5.716, 7.105], [1.317, 1.88, 8.404], [0.708, 3.971, 6.908], [5.578, 10.26, 9.29], [3.014, 5.707, 13.104], [0.189, 0.71, 8.563], [9.818, 6.382, 7.573], [1.614, 5.354, 13.919], [0.458, 9.828, 7.729], [9.933, 0.17, 5.438], [5.665, 1.021, 10.374], [9.016, 1.282, 6.154], [3.508, 2.784, 10.732], [6.062, 6.858, 5.931], [10.319, 0.351, 10.09], [9.345, 1.273, 7.775], [4.539, 5.926, 7.996], [3.393, 7.647, 9.81], [2.402, 7.455, 7.466], [9.249, 5.047, 9.666], [9.585, 5.311, 5.263], [0.264, 9.951, 11.355], [2.911, 5.134, 11.61], [4.741, 8.423, 7.517], [4.284, 9.162, 11.734], [9.516, 7.285, 12.525], [5.104, 2.772, 8.619], [3.851, 8.644, 13.216], [5.697, 9.625, 5.44], [1.774, 3.389, 7.973], [0.758, 3.68, 11.158], [5.662, 4.224, 6.505], [4.289, 5.194, 13.913], [3.788, 7.325, 8.273], [6.383, 9.072, 9.936], [4.566, 4.239, 23.315], [8.066, 9.492, 23.334], [6.316, 1.575, 22.219], [8.066, 0.46, 21.941], [2.864, 7.081, 20.059], [6.459, 0.137, 16.137], [6.317, 8.197, 23.703], [4.567, 2.986, 21.73], [8.069, 8.241, 21.748], [0.99, 7.185, 18.191], [1.119, 9.901, 18.122], [6.314, 5.386, 23.748], [6.312, 0.141, 23.755], [4.782, 1.937, 18.015], [6.361, 1.82, 20.051], [2.766, 6.104, 18.196], [4.578, 8.503, 19.635], [6.249, 5.836, 18.164], [6.259, 7.091, 20.075], [4.566, 0.459, 21.933], [9.884, 5.75, 18.462], [0.903, 3.081, 19.649], [4.565, 9.493, 23.33], [1.065, 0.46, 21.934], [1.066, 4.241, 23.321], [8.146, 3.153, 19.493], [4.568, 8.239, 21.747], [6.319, 0.513, 18.368], [8.064, 4.239, 23.319], [1.36, 4.691, 18.614], [2.816, 0.143, 23.751], [7.023, 3.841, 13.762], [10.25, 5.784, 16.278], [2.832, 2.153, 19.933], [2.817, 6.829, 22.228], [9.812, 2.947, 23.694], [9.768, 1.764, 20.049], [8.076, 1.676, 18.022], [4.742, 3.124, 19.584], [1.073, 8.541, 19.65], [9.819, 8.2, 23.704], [8.021, 8.323, 19.626], [4.168, 4.622, 18.366], [0.881, 1.867, 18.071], [8.066, 5.715, 21.935], [9.815, 1.578, 22.223], [4.628, 7.196, 17.995], [9.817, 6.83, 22.229], [2.818, 5.388, 23.748], [2.848, 9.655, 19.879], [9.702, 10.184, 16.277], [9.793, 7.07, 20.108], [2.857, 0.685, 16.346], [2.817, 2.948, 23.686], [1.061, 2.987, 21.737], [9.817, 0.142, 23.755], [2.816, 1.576, 22.217], [8.065, 2.987, 21.734], [6.353, 9.624, 19.859], [9.816, 5.388, 23.749], [1.067, 5.712, 21.934], [8.053, 6.848, 18.218], [1.066, 8.238, 21.747], [9.847, 0.443, 18.292], [1.066, 9.494, 23.33], [6.316, 6.83, 22.227], [6.314, 2.945, 23.688], [2.77, 0.638, 18.26], [6.192, 5.137, 16.329], [9.769, 4.333, 19.977], [4.567, 5.712, 21.93], [2.816, 8.2, 23.701], [6.754, 9.113, 12.03], [4.219, 4.148, 15.87], [4.564, 9.896, 18.074], [7.931, 9.595, 17.894], [10.221, 6.011, 11.825], [6.394, 6.191, 14.15], [7.642, 7.974, 15.644], [4.378, 9.567, 15.824], [8.264, 10.117, 14.023], [1.004, 6.565, 15.238], [6.44, 4.324, 19.519], [8.274, 3.581, 15.687], [7.984, 9.651, 15.843], [5.259, 8.308, 13.953], [8.54, 4.292, 17.833], [9.724, 9.571, 19.762], [2.542, 5.792, 16.231], [3.076, 9.785, 13.996], [1.231, -0.081, 15.035], [7.932, 7.223, 12.718]]}, "run_times": ["melt and quench of 2 cells with the learned potential PET-MAD, 64 runs (164 atoms): 2,000 to 4,723 s each on 4 vCPUs (AMD EPYC, Intel Xeon).", "r²SCAN relaxation, 128 runs (164 atoms): 108 to 701 s each on 16 vCPUs (AMD EPYC, Intel Xeon).", "HSE06 single point, 4 runs (164 atoms): 412 to 460 s each on 16 vCPUs (AMD EPYC)."]}